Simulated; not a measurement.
{"formula": "FeBO3", "space_group": "R-3c", "property": "core-level shift in X-ray photoemission", "of": {"line": "Fe 2p", "reference": "LaFePO, in space group 129"}, "method": {"name": "r²SCAN without a U or spin–orbit coupling, with a core electron taken out of one atom in a supercell of 80 atoms, and the valence electrons relaxed (ΔSCF). Our own script subtracts the reference crystal's result", "program": "VASP 6.6.1, with our DFT code and pydefect 0.10.1 for a charged supercell's images", "known_error": "Our only tests on magnets were ten lines of Fe, Co, Ni, NiO, Co₃Sn₂S₂, CuBi₂O₄ and VN (to which r²SCAN gives moments), of which divalent Cu's lay 1.5 eV below the measured one, and the others from 0.7 below to 0.4 above, while in ionic oxides without moments most lines were about 1 eV too high."}, "notes": ["The hole leaves the supercell charged. The screening part includes a correction of +0.39 eV for its periodic images, with the electrons' permittivity of 5.6 to 6.0 that our DFT code gives in PBEsol+U.", "Counted from the valence band's top, as the known error's measurements of such crystals are too, a shift tells as much of that top as of the atom's charge. Counted from the Fermi level, as most spectra are, the line would lie higher by up to that top's real distance from the conduction band. The top is r²SCAN's, whose error differs between kinds of state, so a small shift between two crystals with unlike tops may be the functional's.", "A positive shift is a higher binding energy than the reference's. The initial-state part is from the level's depth in the ground state, and the screening part is positive where the hole is screened less well than in the reference. Satellites, vibrations and surfaces are left out.", "The level's depth is from the crystal's own cell, and the screening part from two runs of the supercell with the same settings, with the hole and without. There the hole's atom is a species of its own, and the others may have softer PAW files.", "The reference was calculated at its structure as relaxed in r²SCAN.", "The remaining notes are on the crystal's structure and ground state.", "In our tests on oxides, the gap in r²SCAN with a U missed measured ones by 0.5 eV on average, and was about as often too wide as too narrow.", "r²SCAN+U can choose the wrong magnetic order, or give one to a crystal that really has none."], "caution": "Some of these results are doubtful; see the notes after them.", "values": {"binding_energy_shift_eV": null, "counted_from": "the valence band's top", "reference_counted_from": "the Fermi level"}, "structure": {"cell": {"a": 4.633, "c": 14.535}, "sites": [["Fe", "6b", 0, 0, 0], ["B", "6a", 0, 0, 0.25], ["O", "18e", 0.2972, 0, 0.25]], "relaxed_in": "r²SCAN+U (U = 2.5 eV on Fe)", "starting_structure": "a measured one from the Crystallography Open Database"}, "ground_state": {"method": "r²SCAN+U", "program": "our DFT code", "energy_above_hull_meV_per_atom": 0, "magnetic_order": "antiferromagnetic"}, "notes_on_the_results": {"notes": ["With the hole, its atom's moment went from 3.9 to −0.2 μB, which is more than an electron that screens it could do. The electrons have probably ended in another spin state, so these numbers aren't counted as this crystal's values.", "These are the figures that aren't counted. Fe: 709.33 eV, which is 2.53 higher than in LaFePO: +1.32 from the level's depth in the ground state, and +1.21 from the screening of the hole.", "The spins were started in the crystal's antiferromagnetic order, but without its U. The reference, LaFePO, is calculated with no moments allowed, so any shift includes what the moments themselves do. The calculated moment on Fe, if it is real, would split the line into a multiplet. That is left out, since the level is averaged over both spins, so a spectrum's tallest peak may lie elsewhere.", "In r²SCAN, whose gaps are usually too narrow, the hole pulls an empty level down to the valence band, and 0.7 electrons fall into it. That makes the energy less sure than usual. If a real hole does so too, its line has satellites, and this is the energy of its best screened part."]}, "run_times": {"this_property": ["Our DFT code, PBEsol+U DFPT permittivity and Born charges with their ground state (10 atoms, 200 k-points, further k-points of its own for the field's response, spin-polarised): 19 s on 16 vCPUs (AMD EPYC).", "pydefect, image-charge correction: 2 s on 4 vCPUs (Intel Xeon).", "Its runs, timed or not, include those on its reference."]}}